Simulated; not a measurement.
{"formula": "Cr3Al8", "space_group": "C2/m", "property": "magnetic ground state among collinear orders", "method": {"name": "r²SCAN", "program": "our DFT code", "known_error": "On metals of V to Ni other than oxides and halides in our tests, it told rightly whether a magnet has a net moment or is an antiferromagnet in 82 of 96, made strong magnets' net moments 14% too large on average, and gave moments to 13 of 22 that have no magnetic order. Its competing phases and elements may have used any of our builds. Put on one zero, their energies agreed within 0.13 meV per atom in nine of ten, but about one magnetic run in fifty ended in another state."}, "notes": ["The moments are spins alone, and a site's is that within a sphere whose radius is about 0.4 of its atom's shortest bond.", "A label such as Cr1 counts that element's sites, in the structure's order.", "r²SCAN puts the magnetic metals Cr, Fe and Co too low in energy beside many of their compounds, so one that has been made can seem unstable, most of all where that element is among its competing phases.", "Plain r²SCAN's moments in the antiferromagnetic metals that we tested were about right where the measured ones are large, but 1 to 2 μB too high where those are about 2 μB or less. Plain r²SCAN also gives moments, small or large, to many metals that have no magnetic order."], "caution": "Some of these results are doubtful; see the notes after them.", "structure": {"cell": {"a": 8.903, "b": 3.834, "c": 9.802, "beta": 103.21}, "sites": [["Cr", "2a", 0, 0, 0], ["Cr", "4i", 0.0903, 0, 0.64], ["Al", "4i", 0.1839, 0, 0.2749], ["Al", "4i", 0.2723, 0, 0.9098], ["Al", "4i", 0.3674, 0, 0.5452], ["Al", "4i", 0.4555, 0, 0.1827]], "relaxed_in": "r²SCAN", "starting_structure": "a guess, made by putting other elements into another crystal's structure, and relaxing or resizing it with learned potentials"}, "values": {"magnetic_order": "antiferromagnetic", "kind_of_order_is_decided_in_this_method": true, "net_moment_μB_per_formula_unit": 0.0, "site_moments_μB": {"Cr1": [2.89, -2.89], "Cr2": [2.86, -2.86], "Al3": [0.03, -0.03], "Al4": [0.08, -0.08]}, "list_of_orders": [{"order": "the ground state's order (spins opposed in all of the Cr2–Cr2 pairs at 2.85 Å, none of the Cr1–Cr2 pairs at 3.79 Å, none of the Cr1–Cr1 pairs at 3.83 Å and half of the Cr2–Cr2 pairs at 4.78 Å)", "energy_meV_per_magnetic_atom": -155}, {"order": "spins opposed in none of the Cr2–Cr2 pairs at 2.85 Å, all of the Cr1–Cr2 pairs at 3.79 Å, none of the Cr1–Cr1 pairs at 3.83 Å and half of the Cr2–Cr2 pairs at 4.78 Å", "energy_meV_per_magnetic_atom": -52}, {"order": "parallel spins", "energy_meV_per_magnetic_atom": 0}]}, "ground_state": {"method": "r²SCAN", "program": "our DFT code", "energy_above_hull_meV_per_atom": 40}, "repeats": [{"of": "relaxation and ground state", "report": ["VASP relaxed Cr₃Al₈ again in r²SCAN, from our DFT code's structure but with its own starting spins, with VASP's own PAW files and energies of the elements. Our DFT code's values are in brackets.", "It has space group C2/m, with a = 8.897 Å (8.903 Å), b = 3.831 Å (3.834 Å), c = 9.799 Å (9.802 Å), β = 103.26° (103.21°), and no atom shifted by more than 0.001 Å within the cell.", "Formation energy: −0.164 eV per atom (−0.163).", "Volume: 14.78 Å³ per atom (14.81).", "Gap: 0.00 eV (0.00).", "Net moment: 0.00 μB per formula unit (0.00).", "Largest site moment: 2.89 μB (2.89).", "Magnetism: antiferromagnetic, with no net moment. Spins are opposed in all of the Cr2–Cr2 pairs at 2.84 Å and in none of the Cr1–Cr2 pairs at 3.79 Å. The moments within atomic spheres, whose radii are about 0.4 of each atom's shortest bond and so grow with it, are Cr1 ±2.89, Cr2 ±2.85, Al3 ±0.03, Al4 ±0.08 μB.", "This is the lowest state found from 14 collinear starts. On the structure relaxed from parallel spins, rougher runs with fewer k-points give the states these energies in meV per Cr, by the share of pairs that are opposed: this order (all of Cr2–Cr2 at 2.92 Å, none of Cr1–Cr1 at 3.77 Å, none of Cr1–Cr2 at 3.80 Å and all at 4.79 Å), −123; none of Cr2–Cr2 at 2.92 Å, none of Cr1–Cr1 at 3.77 Å, none of Cr1–Cr2 at 3.80 Å and all at 4.79 Å, −121; none of Cr2–Cr2 at 2.92 Å, none of Cr1–Cr1 at 3.77 Å, all of Cr1–Cr2 at 3.80 Å and none at 4.79 Å, −36; parallel, 0. With each relaxed and with the full k-points, this state lies 136 meV per Cr below parallel spins. The list leaves out further states, from −20 up."], "run_times": {"this_calculation": ["VASP, r²SCAN single point, 6 runs (11 atoms, light settings): from 3.1 min (36 k-points, spin-polarised) to 7.4 min (200 k-points, spin-polarised) on 4 vCPUs, summing to 35 min.", "VASP, r²SCAN single point, 14 runs (spin-polarised): from 4.1 min (11 atoms, 240 k-points, light settings) to 20 min (22 atoms, 150 k-points) on 16 vCPUs, summing to 2.2 h.", "The learned potential PET-OMat, finite-difference Hessian to precondition DFT's relaxation, 5 runs: from 9 s (22 atoms) to 14 s (11 atoms) on 4 vCPUs, summing to 56 s.", "VASP, r²SCAN relaxation (11 atoms, 120 k-points, spin-polarised, 4 steps): 9.3 min on 16 vCPUs (AMD EPYC).", "VASP, r²SCAN relaxation, 4 runs (spin-polarised): from 7.0 min (11 atoms, 384 k-points, 3 steps) to 13 min (22 atoms, 150 k-points, 2 steps) on 32 vCPUs, summing to 38 min.", "VASP, r²SCAN single point with band energies (22 atoms, 150 k-points, bands at 146 k-points, spin-polarised): 17 min on 32 vCPUs (AMD EPYC).", "Together these used 70 vCPU-hours."]}}], "notes_on_the_results": {"notes": ["By their coarse meshes of k-points, the list's energies can be several meV off.", "Spins are opposed in all of the Cr2–Cr2 pairs at 2.85 Å and in none of the Cr1–Cr2 pairs at 3.79 Å.", "This is the lowest state found from 25 collinear starts. The list's distances and energies, per Cr, are from rougher runs with fewer k-points, on one structure close to the final one. With the two compared states relaxed and with the full k-points, this state lies 138 meV per Cr below parallel spins. The list leaves out further states, from +9.9 up."]}}